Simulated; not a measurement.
{"formula": "MgV2Rh3Sb3", "space_group": "Cc", "property": "relaxed structure and formation energy", "method": {"name": "r²SCAN", "program": "dft", "known_error": "On compounds other than oxides and halides in our tests, it missed measured formation enthalpies by 0.06 eV per atom and volumes by 1.6% on average. Its competing phases and elements may have used any of our builds. Put on one zero, their energies agreed within 0.13 meV per atom in nine of ten, but about one magnetic run in fifty ended in another state."}, "notes": ["A learned potential took the relaxation's first steps, and DFT finished it. No distortion of lower symmetry was looked for, except any that an order of spins or orbitals brings, so the crystal may be unstable against one.", "The values with spin–orbit coupling rest on a further run, with no atom moved. All the others leave it out.", "The hull is built from a list of measured and predicted phases of these elements, in the same method. Most of those were relaxed by a learned potential and then loosely by DFT, which in a few left the potential's cell as it was.", "In our tests the cohesive energies of 22 transition metals missed by 0.4 eV per atom on average, and a compound carries its elements' errors in proportion.", "A label such as V1 counts that element's sites, in the structure's order.", "Our list of phases has no other structure of this formula, so none was compared."], "caution": "Some of these results are doubtful; see the notes after them.", "structure": {"cell": {"a": 7.439, "b": 12.838, "c": 7.46, "beta": 109.75}, "sites": [["Mg", "4a", 0, 0.0848, 0], ["V", "4a", 0.0016, 0.2507, 0.5075], ["V", "4a", 0.0066, 0.4163, 0.0076], ["Rh", "4a", 0.3617, 0.4041, 0.1123], ["Rh", "4a", 0.3724, 0.2395, 0.64], ["Rh", "4a", 0.3972, 0.0838, 0.1394], ["Sb", "4a", 0.2462, 0.0777, 0.7602], ["Sb", "4a", 0.2499, 0.2453, 0.2625], ["Sb", "4a", 0.2622, 0.4187, 0.7458]], "relaxed_in": "r²SCAN", "before_relaxation": {"source": "a calculated one from the Open Quantum Materials Database", "space_group": "Cc", "cell": {"a": 7.475, "b": 12.898, "c": 7.482, "beta": 109.71}, "sites": [["Mg", "4a", 0, 0.0847, 0], ["V", "4a", 0.0012, 0.2505, 0.5064], ["V", "4a", 0.0056, 0.4163, 0.0065], ["Rh", "4a", 0.362, 0.4045, 0.1124], ["Rh", "4a", 0.372, 0.2398, 0.6385], ["Rh", "4a", 0.3959, 0.084, 0.1381], ["Sb", "4a", 0.2462, 0.0778, 0.7589], ["Sb", "4a", 0.2488, 0.2452, 0.261], ["Sb", "4a", 0.2607, 0.4184, 0.7445]]}}, "values": {"formation_energy_eV_per_atom": -0.56, "energy_above_hull_meV_per_atom": 0, "cohesive_energy_eV_per_atom": 4.45, "band_gap_eV": 0.54, "gap_is_direct": false, "least_direct_gap_eV": 0.56, "density_g_per_cm3": 7.93, "volume_Å3_per_atom": 18.63, "magnetic_order": "none", "formation_energy_with_spin_orbit_eV_per_atom": -0.556, "band_gap_with_spin_orbit_eV": 0.53, "least_direct_gap_with_spin_orbit_eV": 0.56, "dimensions_of_bonding": 3, "is_polar": true, "nearest_neighbours_Å": {"V–Rh": 2.49, "Rh–Sb": 2.56, "Mg–Rh": 2.73}, "neighbours": {"Mg": "4 Rh (1 at 2.73 and 3 at 2.78 Å) and 6 Sb at 2.95 to 3.02 Å", "V1 and V2": "4 Rh at 2.49 to 2.61 Å and 6 Sb at 2.99 to 3.15 Å", "Rh1": "2 V at 2.49 Å, 4 Sb at 2.59 to 2.71 Å and 2 Mg at 2.73 and 2.78 Å", "Rh2 and Rh3": "4 Sb at 2.56 to 2.67 Å, 3 V at 2.57 to 2.61 Å and 1 Mg at 2.78 Å", "Sb1 and Sb2": "4 Rh at 2.56 to 2.71 Å, 2 Mg at 2.96 to 3.02 Å and 4 V at 2.99 to 3.13 Å", "Sb3": "4 Rh at 2.56 to 2.69 Å, 2 Mg at 2.95 and 3.00 Å and 4 V at 3.00 to 3.15 Å"}, "lowest_mixture_of_other_formulas": [{"formula": "Mg2Rh3Sb2", "space_group": "R3m", "share_of_atoms": 0.389, "formation_energy_eV_per_atom": -0.64, "structure_is_by_analogy": true}, {"formula": "RhSb2", "space_group": "P2_1/c", "share_of_atoms": 0.315, "formation_energy_eV_per_atom": -0.505, "structure_is_from": "the Materials Project"}, {"formula": "V3Rh", "space_group": "Pm-3n", "share_of_atoms": 0.247, "formation_energy_eV_per_atom": -0.365, "structure_is_from": "the Materials Project"}, {"formula": "V3Sb", "space_group": "Pm-3n", "share_of_atoms": 0.049, "formation_energy_eV_per_atom": -0.278, "structure_is_from": "the Materials Project"}], "energy_above_that_mixture_meV_per_atom": -49}, "notes_on_the_results": {"notes": ["With a gap as narrow as this crystal's, r²SCAN can put the wrong valley lowest, as it does in Ge.", "The formation energy is relative to hcp Mg, bcc V, fcc Rh and rhombohedral Sb.", "No moments survive from a start with parallel spins.", "The band gap is indirect, from a point near k = (0.59, 0.05, −0.05) to the zone-boundary point k = (0, 1, 0). The least direct gap lies at the zone-boundary point k = (0, 1, 0). Here k is in the reciprocal axes of the conventional cell.", "Without spin–orbit coupling, a narrow gap in r²SCAN of a compound of Sb, Te, Hg or Tl can be too wide as well as too narrow."]}, "run_times": {"relaxation_and_ground_state": ["The learned potential PET-OMat, first guess at the structure, which DFT may not use (18 atoms): 10 s on 4 vCPUs (AMD EPYC).", "r²SCAN single point, 2 runs (18 atoms): 22 s (32 k-points) and 1.8 min (3×3×3 k-mesh, spin-polarised) on 4 vCPUs (Intel Xeon).", "r²SCAN single point, 2 runs (18 atoms): 15 s (5×5×5 k-mesh) and 22 s (192 k-points) on 16 vCPUs (AMD EPYC).", "r²SCAN relaxation (18 atoms, 63 k-points, 6 steps): 34 s on 16 vCPUs (Intel Xeon).", "r²SCAN single point with band energies, 3 runs (18 atoms, 84 k-points): from 10 s (bands at 15 k-points) to 59 s (bands at 137 k-points) on 16 vCPUs, summing to 89 s.", "r²SCAN+SOC single point with band energies (18 atoms, 32 k-points, bands at 10 k-points): 57 s on 16 vCPUs (Intel Xeon).", "Together these used 67 vCPU-minutes."]}}